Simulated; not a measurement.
{"formula": "Y3Zn4Sn4", "space_group": "Immm", "property": "Bader charges", "method": {"name": "r²SCAN, with Bader's analysis of the density", "program": "our DFT code", "known_error": "In our tests on over 100 crystals, our DFT code's and VASP's mean charges of an element differed by 0.01 e in the median, and by about 0.3 e at most, in perchlorates, where our DFT code's match a calculation with all the electrons."}, "notes": ["Sites are numbered by element in the order of the structure's list, and are given only where an element's atoms differ by 0.05 e or more.", "A Bader charge is not an oxidation state: in a salt it's usually smaller, and in an alloy it also counts how the atoms share the space.", "Our own script averages the atoms' charges, and gives any maximum of the density on a bond between two like atoms of a non-metal or metalloid to those atoms.", "Electrons between the atoms, as in an electride, count as an atom's unless the density has a maximum there.", "The values leave out spin–orbit coupling.", "The remaining notes are on the crystal's structure and ground state.", "r²SCAN puts grey tin, the reference for Sn, about 0.1 eV per atom too far below white tin, the metal (against the real difference in Mehl et al., arXiv:2010.07168). So a metal's formation energy can be about 0.1 eV too high for each Sn atom, as our fit to measured intermetallics also finds, with a wide scatter. That changes its energy above the hull only where elemental Sn is a competing phase."], "values": {"mean_charges_e": {"Y": 1.6, "Zn": -0.27, "Sn": -0.93}, "charges_of_unlike_sites_e": {"Zn1": 0.0, "Zn2": -0.54, "Sn1": -0.98, "Sn2": -0.87}, "mean_basin_volumes_Å3": {"Y": 18.2, "Zn": 19.2, "Sn": 29.7}}, "structure": {"cell": {"a": 4.189, "b": 4.435, "c": 26.9}, "sites": [["Y", "2a", 0, 0, 0], ["Y", "4j", 0.5, 0, 0.3571], ["Zn", "4i", 0, 0, 0.2528], ["Zn", "4j", 0.5, 0, 0.0953], ["Sn", "4i", 0, 0, 0.4489], ["Sn", "4j", 0.5, 0, 0.1897]], "relaxed_in": "r²SCAN", "starting_structure": "a guess, made by putting other elements into a known structure and scaling its cell"}, "ground_state": {"method": "r²SCAN", "program": "our DFT code", "energy_above_hull_meV_per_atom": 134, "magnetic_order": "none"}, "run_times": {"this_property": ["Our DFT code, r²SCAN single point with Bader charges (11 atoms, 400 k-points): 8 s on 16 vCPUs (AMD EPYC)."]}}